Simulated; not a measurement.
{"series": "The ions of Y(OH)₃₋ₙ(OEt)ₙ, in the gas", "what_changes": "the number of OH ligands that OEt replaces, n", "about": "These values are gathered from the members' own records, and the series may have further members that aren't given here. A pair of members is compared in the methods that have both. The methods disagree on it if two put it in opposite orders, each by more than any stated margin, and it's otherwise too close to tell if one is within that margin. Signs are counted likewise. A percentage is null where the mean size is within the margin. Agreement between methods doesn't show that they're right.", "quantities": [{"quantity": "the vertical ionisation energy, in eV", "methods_and_checks": ["Single points in PySCF, in a triple-zeta basis with diffuse functions (quadruple zeta for CCSD(T)), on ωB97X-D3(BJ) structures, with a shared spin–orbit shift and, unless the value is vertical, zero-point energy. A member may never have been made. The check that follows covers only the members that are marked as within it. On 24 measured vertical ionisation energies of transition metals' compounds (d⁰ and d¹⁰ halides and oxides, metallocenes and two carbonyls), ωB97M-V is off by a mean of 0.22 eV (2.3%), which passes the limit of 5% that was set beforehand, as do its trends."], "members": [{"member": "Y(OH)3", "ωB97M-V": 10.56, "PBE0-D3(BJ)": 9.93, "r²SCAN-D4": 9.5, "B2GP-PLYP-D3(BJ)": 10.36, "CCSD(T)": 10.7}, {"member": "Y(OH)(OEt)2", "ωB97M-V": 9.39, "PBE0-D3(BJ)": 8.81, "r²SCAN-D4": 8.39, "B2GP-PLYP-D3(BJ)": 9.51, "CCSD(T)": 9.55}, {"member": "Y(OEt)3", "ωB97M-V": 9.27, "PBE0-D3(BJ)": 8.57, "r²SCAN-D4": 8.1, "B2GP-PLYP-D3(BJ)": 9.39}], "agreement": {"margin": 0.05, "all methods": {"on_each_member's_sign": {"agree": 3, "disagree": 0}, "on_each_pair's_order": {"agree": 3, "disagree": 0}}, "PBE0-D3(BJ) against ωB97M-V": {"on_each_member's_sign": {"agree": 3, "disagree": 0}, "on_each_pair's_order": {"agree": 3, "disagree": 0}, "mean_difference": -0.637, "mean_absolute_difference_as_percent_of_the_mean_size": 6.5, "mean_absolute_difference_in_changes_between_members_as_percent_of_their_mean_size": 9.3}, "r²SCAN-D4 against ωB97M-V": {"on_each_member's_sign": {"agree": 3, "disagree": 0}, "on_each_pair's_order": {"agree": 3, "disagree": 0}, "mean_difference": -1.08, "mean_absolute_difference_as_percent_of_the_mean_size": 11.1, "mean_absolute_difference_in_changes_between_members_as_percent_of_their_mean_size": 13.2}, "B2GP-PLYP-D3(BJ) against ωB97M-V": {"on_each_member's_sign": {"agree": 3, "disagree": 0}, "on_each_pair's_order": {"agree": 3, "disagree": 0}, "mean_difference": 0.0133, "mean_absolute_difference_as_percent_of_the_mean_size": 1.5, "mean_absolute_difference_in_changes_between_members_as_percent_of_their_mean_size": 24.8}, "CCSD(T) against ωB97M-V": {"on_each_member's_sign": {"agree": 2, "disagree": 0}, "on_each_pair's_order": {"agree": 1, "disagree": 0}, "mean_difference": 0.15, "mean_absolute_difference_as_percent_of_the_mean_size": 1.5, "mean_absolute_difference_in_changes_between_members_as_percent_of_their_mean_size": 1.7}}}, {"quantity": "the adiabatic ionisation energy, in eV", "methods_and_checks": ["Single points in PySCF, in a triple-zeta basis with diffuse functions (quadruple zeta for CCSD(T)), on ωB97X-D3(BJ) structures, with a shared spin–orbit shift and, unless the value is vertical, zero-point energy. A member may never have been made. Each ion has the lowest form that any start reached. Other isomers weren't searched for, and may lie lower. The check that follows covers only the members that are marked as within it. On 23 measured adiabatic ionisation energies of transition metals' compounds (small oxides, carbonyls, Cp compounds and three monofluorides), ωB97M-V is off by a mean of 0.22 eV (2.9%), which passes the limit of 5% that was set beforehand, as do its trends."], "members": [{"member": "Y(OH)3", "ωB97M-V": 9.7, "PBE0-D3(BJ)": 9.45, "r²SCAN-D4": 9.26, "B2GP-PLYP-D3(BJ)": 9.78, "CCSD(T)": 9.9}, {"member": "Y(OH)(OEt)2", "ωB97M-V": 8.59, "PBE0-D3(BJ)": 8.4, "r²SCAN-D4": 8.24, "B2GP-PLYP-D3(BJ)": 8.7, "CCSD(T)": 8.78}, {"member": "Y(OEt)3", "ωB97M-V": 8.5, "PBE0-D3(BJ)": 8.29, "r²SCAN-D4": 8.1, "B2GP-PLYP-D3(BJ)": 8.59}], "agreement": {"margin": 0.05, "all methods": {"on_each_member's_sign": {"agree": 3, "disagree": 0}, "on_each_pair's_order": {"agree": 3, "disagree": 0}}, "PBE0-D3(BJ) against ωB97M-V": {"on_each_member's_sign": {"agree": 3, "disagree": 0}, "on_each_pair's_order": {"agree": 3, "disagree": 0}, "mean_difference": -0.217, "mean_absolute_difference_as_percent_of_the_mean_size": 2.4, "mean_absolute_difference_in_changes_between_members_as_percent_of_their_mean_size": 5.0}, "r²SCAN-D4 against ωB97M-V": {"on_each_member's_sign": {"agree": 3, "disagree": 0}, "on_each_pair's_order": {"agree": 3, "disagree": 0}, "mean_difference": -0.397, "mean_absolute_difference_as_percent_of_the_mean_size": 4.4, "mean_absolute_difference_in_changes_between_members_as_percent_of_their_mean_size": 7.5}, "B2GP-PLYP-D3(BJ) against ωB97M-V": {"on_each_member's_sign": {"agree": 3, "disagree": 0}, "on_each_pair's_order": {"agree": 3, "disagree": 0}, "mean_difference": 0.0933, "mean_absolute_difference_as_percent_of_the_mean_size": 1.0, "mean_absolute_difference_in_changes_between_members_as_percent_of_their_mean_size": 2.5}, "CCSD(T) against ωB97M-V": {"on_each_member's_sign": {"agree": 2, "disagree": 0}, "on_each_pair's_order": {"agree": 1, "disagree": 0}, "mean_difference": 0.195, "mean_absolute_difference_as_percent_of_the_mean_size": 2.1, "mean_absolute_difference_in_changes_between_members_as_percent_of_their_mean_size": 0.9}}}, {"quantity": "the adiabatic electron affinity, in eV", "methods_and_checks": ["Single points in PySCF, in a triple-zeta basis with diffuse functions (quadruple zeta for CCSD(T)), on ωB97X-D3(BJ) structures, with a shared spin–orbit shift and, unless the value is vertical, zero-point energy. A member may never have been made. Each ion has the lowest form that any start reached. Other isomers weren't searched for, and may lie lower. The check that follows covers only the members that are marked as within it. On 36 measured adiabatic electron affinities of transition metals' compounds (mostly oxides and carbonyls, with only two halides), ωB97M-V is off by a mean of 0.20 eV (9.8%), which passes the limit of 12% that was set beforehand, as do its trends."], "members": [{"member": "Y(OH)3", "note": "Y(OH)3⁻ keeps 1 imaginary mode, of up to 72i cm⁻¹, which pushing the atoms that way didn't remove.", "ωB97M-V": 0.21, "PBE0-D3(BJ)": 0.39, "r²SCAN-D4": 0.41, "B2GP-PLYP-D3(BJ)": 0.34, "CCSD(T)": 0.38}, {"member": "Y(OH)(OEt)2", "ωB97M-V": 0.31, "PBE0-D3(BJ)": 0.49, "r²SCAN-D4": 0.53, "B2GP-PLYP-D3(BJ)": 0.42, "CCSD(T)": 0.47}, {"member": "Y(OEt)3", "ωB97M-V": 0.36, "PBE0-D3(BJ)": 0.55, "r²SCAN-D4": 0.59, "B2GP-PLYP-D3(BJ)": 0.46}], "agreement": {"margin": 0.05, "all methods": {"on_each_member's_sign": {"agree": 3, "disagree": 0}, "on_each_pair's_order": {"agree": 2, "disagree": 0, "too_close_to_tell": 1}}, "PBE0-D3(BJ) against ωB97M-V": {"on_each_member's_sign": {"agree": 3, "disagree": 0}, "on_each_pair's_order": {"agree": 2, "disagree": 0, "too_close_to_tell": 1}, "mean_difference": 0.183, "mean_absolute_difference_as_percent_of_the_mean_size": 62.5, "mean_absolute_difference_in_changes_between_members_as_percent_of_their_mean_size": 6.7}, "r²SCAN-D4 against ωB97M-V": {"on_each_member's_sign": {"agree": 3, "disagree": 0}, "on_each_pair's_order": {"agree": 2, "disagree": 0, "too_close_to_tell": 1}, "mean_difference": 0.217, "mean_absolute_difference_as_percent_of_the_mean_size": 73.9, "mean_absolute_difference_in_changes_between_members_as_percent_of_their_mean_size": 20.0}, "B2GP-PLYP-D3(BJ) against ωB97M-V": {"on_each_member's_sign": {"agree": 3, "disagree": 0}, "on_each_pair's_order": {"agree": 2, "disagree": 0, "too_close_to_tell": 1}, "mean_difference": 0.113, "mean_absolute_difference_as_percent_of_the_mean_size": 38.6, "mean_absolute_difference_in_changes_between_members_as_percent_of_their_mean_size": 20.0}, "CCSD(T) against ωB97M-V": {"on_each_member's_sign": {"agree": 2, "disagree": 0}, "on_each_pair's_order": {"agree": 1, "disagree": 0}, "mean_difference": 0.165, "mean_absolute_difference_as_percent_of_the_mean_size": 63.5, "mean_absolute_difference_in_changes_between_members_as_percent_of_their_mean_size": 10.0}}}, {"quantity": "the peak of the total cross section for ionisation by electrons, in Å²", "methods_and_checks": ["The binary-encounter-Bethe (BEB) model, on PySCF's Hartree–Fock orbitals with its threshold moved to DFT's ionisation energy, or on G₀W₀'s levels from ωB97X-D3(BJ). Both have core potentials beyond Ne. On 1 measured peak cross section of a transition metal's compound, BEB on Hartree–Fock's levels is off by 0.30 Å² (2.0%), but that is too few to judge."], "members": [{"member": "Y(OH)3", "BEB on Hartree–Fock's levels": 9.85, "BEB on G₀W₀'s levels": 11.2}, {"member": "Y(OH)(OEt)2", "BEB on Hartree–Fock's levels": 20.1, "BEB on G₀W₀'s levels": 22.7}, {"member": "Y(OEt)3", "BEB on Hartree–Fock's levels": 25.2, "BEB on G₀W₀'s levels": 28.5}], "agreement": {"BEB on G₀W₀'s levels against BEB on Hartree–Fock's levels": {"on_each_member's_sign": {"agree": 3, "disagree": 0}, "on_each_pair's_order": {"agree": 3, "disagree": 0}, "mean_difference": 2.42, "mean_absolute_difference_as_percent_of_the_mean_size": 13.1, "mean_absolute_difference_in_changes_between_members_as_percent_of_their_mean_size": 12.7}}}, {"quantity": "the mean static electronic polarisability, in Å³", "methods_and_checks": ["ωB97M-V without its VV10 term, in PySCF, with all electrons in x2c-TZVPPall and diffuse functions. The polarisability is the electronic part alone, from the dipole in small static fields. The check that follows covers only the members that are marked as within it. On 16 measured polarisabilities (of hydrides, halides, three metallocenes and OsO4), ωB97M-V is off by a mean of 0.31 Å³ (3.6%), which passes the limit of 6% that was set beforehand, as do its trends."], "members": [{"member": "Y(OH)3", "ωB97M-V": 7.29}, {"member": "Y(OH)(OEt)2", "ωB97M-V": 15.3}, {"member": "Y(OEt)3", "ωB97M-V": 19.3}]}]}